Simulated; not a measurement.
{"formula": "Nb5Cr", "space_group": "Cmmm", "property": "magnetic moments under pressure", "method": {"name": "r²SCAN, from cells of slightly less and more volume with the shape and atoms relaxed, at 0 K", "program": "dft", "known_error": "In our tests of r²SCAN on three strongly magnetic metals, the net moment's fall with pressure was within 12% of the measured one in two of them, but three times too small in YFe₂, and in 29 crystals whose d ln m/d ln V was 1 or more, another meta-GGA found no magnetic order in half, and typically differed by a factor of two in the rest."}, "notes": ["The remaining notes are on the crystal's structure and ground state.", "r²SCAN puts the magnetic metals Cr, Fe and Co too low in energy beside many of their compounds, so one that has been made can seem unstable, most of all where that element is among its competing phases.", "r²SCAN can give a metal moments that are too large, or that the real one lacks, and can choose the wrong order."], "values": {"log_moment_slope_with_log_volume": 3.8, "hydrostatic_bulk_modulus_GPa": 151}, "structure": {"cell": {"a": 4.593, "b": 13.827, "c": 3.256}, "sites": [["Nb", "2a", 0, 0, 0], ["Nb", "4i", 0, 0.3363, 0], ["Nb", "4j", 0, 0.1626, 0.5], ["Cr", "2c", 0.5, 0, 0.5]], "relaxed_in": "r²SCAN", "starting_structure": "a calculated one from the Alexandria database"}, "ground_state": {"method": "r²SCAN", "program": "dft", "energy_above_hull_meV_per_atom": 90, "magnetic_order": "antiferromagnetic"}, "notes_on_the_results": {"notes": ["With 2% less and more volume (steps of 0.02 in ln V), and the shape and atoms relaxed, in the same magnetic order, the pressure changes by +3.14 and −2.92 GPa, which is a bulk modulus of 151 GPa. Each 1% of volume changes a by 0.31%, b by 0.30% and c by 0.39%.", "The integral of the spin density's size, which is 0.56 μB per atom, changes by −8.04% when squeezed and by +7.18% when stretched, so d ln m/d ln V is 3.80."]}, "run_times": {"this_property": ["r²SCAN relaxation in a fixed cell, 9 runs (12 atoms, 440 k-points, spin-polarised): from 72 s (2 steps) to 2.8 min (4 steps) on 16 vCPUs (Intel Xeon), summing to 16 min."]}}